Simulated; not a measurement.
{"formula": "Sc3Co2In3", "space_group": "P-62m", "property": "orbital make-up of the electronic states", "method": {"name": "r²SCAN, with Löwdin's projections of the states", "program": "our DFT code", "known_error": "In our tests on 61 crystals, our DFT code and VASP agreed within 0.05 eV on a centre and 1 point on a share nine times in ten, but another choice of orbitals often changes a share by 10 to 60% of itself, and typically moves a centre by 0.1 eV, or by 0.3 for an early metal's d and 0.7 for a metal's p."}, "notes": ["Our DFT code projects the states on free atoms' orbitals, made orthogonal by Löwdin's method, and our own script averages over energy, so counts and shares are approximate.", "A shell's centre is the mean energy of the middle 80% of its filled states, over all its element's atoms, and its marks are the means around their 10% and 90% points. Its count includes its share of the bonds, so a formally empty shell has one too.", "Energies are from the Fermi level, and states are counted down to −12 eV, or −17 for Sc 3d, In 5s and In 5p. A shell may have gaps between its marks, so its centre is a mean and needn't be a level. Weight in a distant band can pull a mark far out, and the centre too.", "Densities of states are of both spins, and are converged to about 5%, except beside narrow peaks and in dips. Those at the Fermi level are averaged over about 0.1 eV, so beside a steep edge they take in its tail.", "The rest of the states lies in shells that aren't named, such as most elements' outer s, or in no orbital, as between the atoms. Most metals' empty p shells aren't projected on, so their neighbours' counts and shares take in part of that weight.", "The d shell of Sc is wide enough to take in part of the neighbours' states, so its weight in the filled states and at the Fermi level can be too high.", "These states are calculated without spin–orbit coupling, which would split In 5p.", "The remaining notes are on the crystal's structure and ground state.", "r²SCAN puts the magnetic metals Cr, Fe and Co too low in energy beside many of their compounds, so one that has been made can seem unstable, most of all where that element is among its competing phases.", "r²SCAN can give a metal moments that are too large, or that the real one lacks, and can choose the wrong order."], "caution": "The crystal's structure or ground state is in some doubt; see the notes after the results.", "values": {"filled_shells": {"Sc 3d": {"electrons_per_atom": 1.9, "centre_eV": -1.72, "lower_mark_eV": -4.5, "upper_mark_eV": -0.3}, "Co 3d": {"electrons_per_atom": 7.9, "centre_eV": -1.92, "lower_mark_eV": -3.0, "upper_mark_eV": -0.8}, "In 5s": {"electrons_per_atom": 1.2, "centre_eV": -5.94, "lower_mark_eV": -8.2, "upper_mark_eV": -2.4}, "In 5p": {"electrons_per_atom": 2.4, "centre_eV": -2.69, "lower_mark_eV": -6.3, "upper_mark_eV": -0.5}}, "states_at_the_fermi_level_per_eV_per_atom": 0.56, "mean_states_per_eV_per_atom_in_ranges_from_the_fermi_level": {"−1.5 to 0 eV": 0.94, "−0.3 to 0 eV": 0.6, "0 to 0.3 eV": 0.64, "0 to 1.5 eV": 0.59}, "shares_at_the_fermi_level_percent": {"Sc 3d": 38, "Co 3d": 27, "In 5p": 25, "In 5s": 2, "the rest": 8}, "states_at_the_fermi_level_per_eV_per_atom_of_its_element": {"Sc 3d": 0.57, "Co 3d": 0.61, "In 5s": 0.027, "In 5p": 0.38}}, "structure": {"cell": {"a": 7.264, "c": 3.362}, "sites": [["Sc", "3f", 0.4189, 0, 0], ["Co", "2d", "1/3", "2/3", 0.5], ["In", "3g", 0.7586, 0, 0.5]], "relaxed_in": "r²SCAN", "starting_structure": "a calculated one from the Alexandria database"}, "ground_state": {"method": "r²SCAN", "program": "our DFT code", "energy_above_hull_meV_per_atom": 58, "magnetic_order": "antiferromagnetic"}, "notes_on_the_results": {"notes": ["Within 1.5 eV of the Fermi level the density of states, per eV and atom and averaged over about 0.1 eV, is highest (1.36) at −1.25 eV. Within 1.5 eV of the Fermi level it is lowest (0.42) at +0.80 eV.", "The remaining notes are on the crystal's structure and ground state.", "The pattern of the opposed spins is in doubt, since the order that was lowest in rougher runs seems to lack a change of structure by which the ground state gained.", "In its magnetic order, a distortion strains the crystal by up to 0.5% and shifts atoms by up to 0.10 Å, which is averaged out in the structure that is given."]}, "run_times": {"this_property": ["Our DFT code, r²SCAN single point with density of states (16 atoms, 165 k-points, 1,080-point k-mesh for the density of states, spin-polarised): 3.0 min on 16 vCPUs (Intel Xeon)."]}}